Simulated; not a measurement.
{"formula": "La2Fe14C", "space_group": "P4_2/mnm", "property": "relaxed structure and formation energy", "method": {"name": "r²SCAN", "program": "dft", "known_error": "On magnetic metals in our tests, it missed measured formation enthalpies by 0.08 eV per atom and volumes by 2% on average. Its competing phases and elements may have used any of our builds. Put on one zero, their energies agreed within 0.13 meV per atom in nine of ten, but about one magnetic run in fifty ended in another state."}, "notes": ["A learned potential took the relaxation's first steps, and DFT finished it. No distortion of lower symmetry was looked for, except any that an order of spins or orbitals brings, so the crystal may be unstable against one.", "The hull is built from a list of measured and predicted phases of these elements, in the same method. Most of those were relaxed by a learned potential and then loosely by DFT, which in a few left the potential's cell as it was.", "In our tests the cohesive energies of 22 transition metals missed by 0.4 eV per atom on average, and a compound carries its elements' errors in proportion.", "The states at the Fermi level are averaged over about 0.1 eV.", "A label such as La1 counts that element's sites, in the structure's order.", "The formation energy is relative to double hcp La, ferromagnetic bcc Fe and graphite.", "Our list of phases has no other structure of this formula, so none was compared.", "r²SCAN puts the magnetic metals Cr, Fe and Co too low in energy beside many of their compounds, so one that has been made can seem unstable, most of all where that element is among its competing phases. In our tests, the formation energies of CoSb, Co₂P, Zr₂Co, HfCo₂, FeGe, FeSi and Cr₃Si lay about 0.1 to 0.2 eV per atom above measured ones, but those of Pt's alloys with Cr or Fe (CrPt₃, FePt, FePt₃ and Fe₃Pt) lay about as far below.", "r²SCAN can give a metal moments that are too large, or that the real one lacks, and can choose the wrong order."], "structure": {"cell": {"a": 8.817, "c": 12.186}, "sites": [["La", "4f", 0.1411, 0.1411, 0], ["La", "4g", 0.2609, 0.7391, 0], ["Fe", "4c", 0, 0.5, 0], ["Fe", "4e", 0, 0, 0.3913], ["Fe", "8j", 0.1838, 0.1838, 0.2548], ["Fe", "8j", 0.4014, 0.4014, 0.2889], ["Fe", "16k", 0.0347, 0.6385, 0.1783], ["Fe", "16k", 0.0663, 0.7267, 0.3753], ["C", "4f", 0.3766, 0.3766, 0]], "relaxed_in": "r²SCAN", "before_relaxation": {"source": "a calculated one from the Materials Project", "space_group": "P4_2/mnm", "cell": {"a": 8.793, "c": 12.022}, "sites": [["La", "4f", 0.142, 0.142, 0], ["La", "4g", 0.2607, 0.7393, 0], ["Fe", "4c", 0, 0.5, 0], ["Fe", "4e", 0, 0, 0.3943], ["Fe", "8j", 0.1828, 0.1828, 0.2549], ["Fe", "8j", 0.4017, 0.4017, 0.2878], ["Fe", "16k", 0.0363, 0.6403, 0.1781], ["Fe", "16k", 0.0657, 0.7247, 0.3798], ["C", "4f", 0.3753, 0.3753, 0]]}}, "values": {"formation_energy_eV_per_atom": 0.035, "energy_above_hull_meV_per_atom": 74, "cohesive_energy_eV_per_atom": 4.72, "band_gap_eV": 0.0, "states_at_fermi_level_per_eV_per_atom": 0.57, "unenhanced_sommerfeld_coefficient_mJ_per_K2_per_mol_of_atoms": 1.34, "density_g_per_cm3": 7.51, "volume_Å3_per_atom": 13.93, "magnetic_order": "ferromagnetic", "kind_of_order_is_decided_in_this_method": true, "net_moment_μB_per_formula_unit": 34.16, "dimensions_of_bonding": 3, "is_polar": false, "nearest_neighbours_Å": {"Fe–C": 2.03, "Fe–Fe": 2.42, "La–C": 2.94, "La–Fe": 3.07}, "neighbours": {"La1": "1 C at 2.94 Å, 16 Fe at 3.09 to 3.40 Å and 3 La (1 at 3.52 and 2 at 3.70 Å)", "La2": "16 Fe at 3.07 to 3.27 Å and 2 La at 3.70 Å", "Fe1": "8 Fe (4 at 2.51 and 4 at 2.58 Å) and 4 La (2 at 3.12 and 2 at 3.40 Å)", "Fe2": "2 C at 2.03 Å (99° apart), 9 Fe at 2.49 to 2.83 Å and 2 La at 3.26 Å", "Fe3": "12 Fe at 2.64 to 2.83 Å and 2 La at 3.07 and 3.15 Å", "Fe4": "9 Fe at 2.42 to 2.75 Å and 3 La (1 at 3.27 and 2 at 3.35 Å)", "Fe5": "10 Fe at 2.42 to 2.65 Å and 2 La at 3.08 and 3.30 Å [icosahedron]", "Fe6": "1 C at 2.08 Å, 10 Fe at 2.48 to 3.04 Å and 2 La at 3.09 and 3.11 Å", "C": "6 Fe (2 at 2.03 and 4 at 2.08 Å) and 1 La at 2.94 Å"}, "lowest_mixture_of_other_formulas": [{"formula": "Fe", "share_of_atoms": 0.824}, {"formula": "La2C", "space_group": "R-3m", "share_of_atoms": 0.176, "formation_energy_eV_per_atom": -0.223, "structure_is_by_analogy": true}], "energy_above_that_mixture_meV_per_atom": 74}, "measured": ["Measured on La2Fe14C (phase not stated): saturation moment per atom 1.62 μB (4.2 K, applied field up to 7 T)."], "notes_on_the_results": {"notes": ["The relaxed crystal is itself among the listed phases, one from the Materials Project, and the Materials Project or the COD lists a sample in its space group."]}, "run_times": {"relaxation_and_ground_state": ["The learned potential PET-OMat, first guess at the structure, which DFT may not use (68 atoms): 13 s on 4 vCPUs (AMD EPYC).", "r²SCAN single point, 30 runs: from 19 s (68 atoms, 64 k-points, light settings) to 15 min (136 atoms, 32 k-points, spin-polarised, light settings) on 16 vCPUs, summing to 81 min.", "r²SCAN relaxation, 2 runs (68 atoms, 75 k-points, spin-polarised, 6 steps): 98 s to 4.0 min each on 16 vCPUs.", "r²SCAN relaxation (136 atoms, 32 k-points, spin-polarised, 5 steps): 21 min on 32 vCPUs (Intel Xeon).", "r²SCAN single point (68 atoms, 75 k-points, spin-polarised, light settings): 14 min on 16 vCPUs (AMD EPYC).", "r²SCAN single point with band energies (68 atoms, 100 k-points, bands at 45 k-points, spin-polarised): 7.8 min on 16 vCPUs (Intel Xeon).", "Together these used 40 vCPU-hours."]}}